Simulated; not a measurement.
{"formula": "Al2SbAs", "space_group": "P-4m2", "property": "point defect", "of": {"defect": "As on Al's site"}, "method": {"name": "HSE06 supercell at one k-point, with the atoms relaxed from where r²SCAN+rVV10 left them after a search in PBEsol, and corrected for its size, with r²SCAN+rVV10's changes of energy in a larger supercell of 96 atoms", "program": "VASP 6.6.1, with our DFT code for the band gap and the permittivities, and pydefect 0.10.1 for the correction", "known_error": "This sort of defect wasn't checked systematically, but donors' levels deeper than 0.1 eV were 0.3 eV from measured ones on average, and anion vacancies' 0.5 eV; those tests had no larger supercell and no relaxation in the hybrid."}, "notes": ["Charges from +2 to −2 were calculated, in a supercell of 48 atoms whose images lie 11.1 Å apart. There, at one mean-value k-point, away from Γ, VASP relaxed 20 defect structures with PBEsol, and then, with r²SCAN+rVV10, the best at each charge that the defect held. A relaxation stops, often at its first step in the second functional, once it is predicted to gain under 4 meV more in the first or 8 meV in the second, and that gain is counted. One that runs out of steps may have up to 50 meV left. The size correction (after Kumagai and Oba) uses a static permittivity of 11.0 to 11.2 by axis.", "Only the nearest neighbours are listed, so longer bonds may be left out.", "The remaining notes are on the crystal's structure and ground state.", "Without spin–orbit coupling, a narrow gap in r²SCAN+rVV10 of a compound of Sb, Te, Hg or Tl can be too wide as well as too narrow.", "With spin–orbit coupling a gap in r²SCAN+rVV10 is usually too narrow, so it needn't be nearer the real one than the gap without."], "values": {"host_band_gap_eV": 1.38, "stable_charges": [2, 1, 0], "transition_levels": [{"charges": "+2/+1", "above_valence_band_eV": 0.34, "below_conduction_band_eV": 1.04}, {"charges": "+1/0", "above_valence_band_eV": 0.75, "below_conduction_band_eV": 0.63}], "capture_of_a_carrier": {"charge_before": 0, "captures": "hole", "zero_phonon_line_eV": 0.75, "relaxation_energy_eV": 0.16, "mean_phonon_energy_meV": 30, "huang_rhys_factor": 5.2, "classical_barrier_to_nonradiative_capture_eV": 0.57, "emission_peak_if_radiative_eV": 0.6, "emission_width_at_300_K_eV": 0.22}}, "structure": {"cell": {"a": 4.177, "c": 5.92}, "sites": [["Al", "2g", 0, 0.5, 0.2692], ["Sb", "1a", 0, 0, 0], ["As", "1c", 0.5, 0.5, 0.5]], "relaxed_in": "r²SCAN+rVV10", "starting_structure": "an ordered model of a disordered alloy, made by putting other elements into a structure from the Materials Project or the Crystallography Open Database and relaxing it with the learned potential PET-OMat"}, "ground_state": {"method": "r²SCAN+rVV10", "program": "our DFT code", "energy_above_hull_meV_per_atom": 37, "magnetic_order": "none"}, "repeats": [{"of": "the study of a defect in HSE06", "report": ["Our DFT code repeated one HSE06 run for each charge that counts (but not −2, far from stable in VASP), on the structure that was picked from VASP's runs, with its own PAW files. Counting from the valence-band top, it has (+2/+1) at 0.30 eV (0.34 eV); (+1/0) at 0.73 eV (0.75 eV). The defect's emission peaks at 0.57 eV (0.60 eV). The band is 0.22 eV wide (0.22 eV) at 300 K, but that keeps the phonons' energy from VASP's forces. The light is that of the transition that was picked from VASP's levels, and its relaxation is 0.15 eV (0.16 eV). VASP's values are in brackets. The relaxations, the gap, the step from the supercell's k-point to the true valence-band top and the permittivity weren't repeated. Our DFT code's orbitals weren't examined, so VASP's runs decide which states count. The larger supercell wasn't repeated, so our DFT code's energies are the first one's, with the changes that VASP found in the larger.", "VASP finds no acceptor level, and the states that our DFT code repeated give none."], "run_times": {"this_calculation": ["Our DFT code, HSE06 single point, 6 runs (48 atoms, 1 k-point): from 39 s to 1.7 min (spin-polarised, charged cell) on 16 vCPUs, summing to 7.2 min.", "pydefect, finite-size charge corrections, 4 runs: 2 s each on 4 vCPUs (AMD EPYC), summing to 8 s.", "Our DFT code, r²SCAN+rVV10 single point with band energies (4 atoms, 245 k-points, bands at 26 k-points): 8 s on 4 vCPUs (AMD EPYC).", "Together these used 1.9 vCPU-hours."]}}], "notes_on_the_results": {"notes": ["VASP then relaxed the perfect cell and five of the defect's structures in HSE06, on the same lattice but without dispersion forces. The perfect cell's atoms moved by up to 0.01 Å, which gained 0.01 eV, and the defect's structures were given the same moves beforehand. The valence-band top is the perfect cell's highest level, moved by r²SCAN's step from its k-point to the true top. The gap of 1.38 eV is HSE06's by our DFT code on r²SCAN's structure, plus the 0.05 eV by which relaxing widened it at the cell's k-point. These values leave out spin–orbit coupling, which narrows the ground state's gap by 0.17 eV.", "With r²SCAN+rVV10, VASP also relaxed the states that are stable or nearly so in a larger supercell, of 96 atoms whose images lie 14.5 Å apart, and corrected them likewise. That changed their energies by −0.04 eV at +2, +0.03 eV at +1 and +0.13 eV at 0. HSE06 wasn't run in that cell, and its energies at those charges are given the same changes.", "As the Fermi level rises through the gap, the defect's charge goes from +2 to +1, then 0. (+2/+1) lies 0.34 eV above the valence-band top and 1.04 eV below the conduction-band bottom. (+1/0) lies 0.75 eV above the valence-band top and 0.63 eV below the conduction-band bottom. No negative state was found to be stable in the gap (though the crossing (0/−1) lies only 0.35 eV inside the conduction band).", "Counting from the valence-band top, the study from r²SCAN+rVV10's energies, in HSE06's gap of 1.33 eV on r²SCAN's structure, has (+2/+1) at 0.17 eV; (+1/0) at 0.63 eV.", "At a charge of +2, it has 2 As at 2.52 Å and 2 Sb at 2.64 Å, where Al had 2 As at 2.50 Å and 2 Sb at 2.62 Å. At a charge of +1, with one unpaired electron and 61% of the atoms' spin on three As, it has 2 As at 2.62 Å and 2 Sb at 2.66 Å, where Al had 2 As at 2.50 Å and 2 Sb at 2.62 Å. At a charge of 0, it has 2 As at 2.67 to 2.70 Å and 2 Sb at 2.68 Å, where Al had 2 As at 2.50 Å and 2 Sb at 2.62 Å.", "The defect's own relaxation in HSE06 gained 0.01 eV at +2, 0.01 eV at +1, 0.01 eV at 0, 0.01 eV at −1 and 0.01 eV at −2.", "At a charge of 0 the defect can capture a hole from the valence-band top, which frees 0.75 eV. The atoms then move, by 2.6 amu^½ Å in mass-weighted distance, and give 0.16 eV to phonons, so the emission peaks at 0.60 eV. Of that relaxation, 0.03 eV is the correction for the cell's size, mostly for the ions' polarisation beyond it. The motion and its forces are only those within the cell. By the forces that set off that motion, the phonons' mean energy is 30 meV, and so the Huang–Rhys factor is 5.2. That makes the band 0.16 eV wide at half its height in the cold, and 0.22 eV at 300 K. The two states' parabolas cross 0.57 eV up, which is the classical barrier to capture without light. Any error in HSE06's gap passes into these energies. Stiff modes rule the phonons' mean energy, so the Huang–Rhys factor is a lower bound. In our one test, HSE06 put the emission of C in GaN 0.6 eV too low."]}, "run_times": {"this_property": ["Our DFT code, r²SCAN single point, 2 runs (4 atoms): 5 s (96 k-points) and 9 s (392 k-points) on 4 vCPUs (AMD EPYC).", "Our DFT code, r²SCAN single point with band energies, 3 runs (4 atoms): from 5 s (96 k-points, bands at 78 k-points) to 5 s (245 k-points, bands at 4 k-points) on 4 vCPUs (AMD EPYC), summing to 15 s.", "Our DFT code, HSE06 single point with band energies (4 atoms, 245 k-points, bands at 4 k-points): 29 s on 16 vCPUs (AMD EPYC).", "Our DFT code, r²SCAN DFPT Γ-point phonons, permittivity and Born charges with their ground state (4 atoms, 216 k-points, 1,000-point k-mesh for the density and further k-points of its own for the field's response): 54 s on 4 vCPUs (AMD EPYC).", "pydefect, finite-size charge corrections, 25 runs: 2 to 3 s each on 4 vCPUs, summing to 53 s.", "Its runs, timed or not, include those on the perfect crystal, and the semilocal search for the defect's structures."]}}